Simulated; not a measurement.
{"formula": "SrCa2(TeO3)3", "space_group": "P2_1", "property": "second-order optical susceptibility", "method": {"name": "r²SCAN perturbation theory to third order, for the electrons at low frequency with the ions held", "program": "The DFT code, with our own scripts for the figures over directions", "known_error": "In our tests on 17 crystals with gaps over 1.5 eV in r²SCAN, a main entry was typically 15% from the one measured with infrared light and at worst 3 times it, in NaNO₂, and small entries were far rougher."}, "notes": ["The response has local fields but no excitons, and keeps r²SCAN's own gap, which is about 3.8 eV on its k-mesh, though a mesh can miss the band edges.", "d is half of χ⁽²⁾, in Voigt's notation with x along a, y along b and z normal to both. Symmetry, and Kleinman's at low frequency, gives the entries that aren't listed, and all change sign in the inverted crystal.", "A powder's d is Kurtz and Perry's root mean square over orientations, which ignores phase matching. The largest d is a size, without its sign.", "Miller's ratio is the powder's d over the cube of the mean linear susceptibility.", "The values leave out spin–orbit coupling.", "The remaining notes are on the crystal's structure and ground state.", "The gap in r²SCAN is typically 20 to 30% too narrow, by our tests."], "structure": {"cell": {"a": 8.726, "b": 5.718, "c": 11.349, "beta": 109.95}, "sites": [["Sr", "2a", 0.0057, 0, 0.1392], ["Ca", "2a", 0.0205, 0.9427, 0.6155], ["Ca", "2a", 0.302, 0.9937, 0.9482], ["Te", "2a", 0.2585, 0.4967, 0.1712], ["Te", "2a", 0.3072, 0.9174, 0.4798], ["Te", "2a", 0.3325, 0.4389, 0.7534], ["O", "2a", 0.0773, 0.4323, 0.2172], ["O", "2a", 0.1598, 0.1483, 0.4845], ["O", "2a", 0.1629, 0.2394, 0.7538], ["O", "2a", 0.1714, 0.7312, 0.0522], ["O", "2a", 0.1819, 0.6822, 0.5158], ["O", "2a", 0.2038, 0.2553, 0.0514], ["O", "2a", 0.2358, 0.7094, 0.7911], ["O", "2a", 0.2655, 0.8826, 0.3095], ["O", "2a", 0.4633, 0.3389, 0.9137]], "relaxed_in": "r²SCAN", "starting_structure": "a calculated one from the Materials Project"}, "values": {"powder_d_pm_per_V": 1.16, "largest_d_with_pump_and_harmonic_polarised_alike_pm_per_V": 1.96, "light_polarised_for_that_d": "at θ = 47° from z and φ = 99° from x", "d_pm_per_V": {"d22": 1.49, "d23": 1.3, "d16": -0.3, "d14": -0.29}, "refractive_indices_for_light_polarised": {"at θ = 65° from z and φ = 0° from x": 1.756, "at θ = 25° from z and φ = 180° from x": 1.806, "along b": 1.822}, "miller_ratio_pm_per_V": 0.106}, "ground_state": {"method": "r²SCAN", "program": "dft", "energy_above_hull_meV_per_atom": 6, "magnetic_order": "none"}, "run_times": {"this_property": ["r²SCAN DFPT Raman tensors and χ⁽²⁾ with their ground state (30 atoms, 12 k-points, 24-point k-mesh for the density and further k-points of its own for the field's response): 4.1 min on 16 vCPUs (Intel Xeon)."]}}